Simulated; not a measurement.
{"material": "amorphous B₅₉La₂₃Ti₁₈ oxide", "family": "silicate glasses and oxynitrides", "design": {"base": "B", "second": "Ti", "second_percent": 18, "third": "La", "third_percent": 23, "fourth": null, "fourth_percent": 0, "nitrogen": 0}, "nominal_atomic_percent": {"B": 22.78, "La": 8.88, "O": 61.39, "Ti": 6.95}, "method": "One cell of this glass, which learned potentials quenched from the melt and DFT then relaxed. One cell's values scatter about the glass's. Springs kept the hot anions from pairing. So fast a quench leaves more disorder than a real glass has, and the composition may really crystallise or unmix. VASP then calculated the cells in r²SCAN+rVV10 at one k-point, without spin. A cell counts as relaxed if no force is over 0.15 eV/Å. A learned potential proposes how the ions follow a strain or a field, and directions in which it slides are pinned. That can leave one cell's modulus a fifth too high. The moduli are Voigt's averages, an upper bound. Neighbours are counted within 1.32 times the cation's usual distance to its three nearest anions, and their means are over the cations. The mean bond length averages each kind of bond's median. The formation energy is from the elements' crystals and molecules, whose runs had their own cutoff and k-meshes, with no correction. The electrons' responses are plain r²SCAN's. The spectrum is of independent electrons on a finer mesh, with the empty bands raised by HSE06's shift. Tauc's line is fitted where α is 30,000 to 200,000 per cm, and no gap is given where it ends well below the cells' lowest transitions. The index is at 633 nm, from ε∞ in a finite field, with that spectrum's dispersion.", "check_against_measurements": {"summary": "Against measurements on dense films and bulk glasses of oxides and oxynitrides, this method's mean error, and its root-mean-square error in a change, were: density 1% low and 5% (45 cases); Young's modulus 18% low and 21% (29 cases); index 1% high and 3% (34 cases); dielectric constant κ 3% low and 37% (76 cases); Tauc gap 13% low and 23% (31 cases, and 1 with no value). Over amorphous materials of all sorts, they were 1% high and 2% for 50 bond lengths, and 1% high and 13% for 53 coordination numbers. No formation energy or thermal conductivity was compared.", "properties": {"density": {"bar": "met", "least_change_taken_as_resolved": "12%"}, "Young's modulus": {"bar": "missed, with an error in a change of 21% (23% among films), against a bar of 11% and 64% for predicting no change", "least_change_taken_as_resolved": "26%"}, "refractive index": {"bar": "missed, with an error in a change of 4.1% among films, against a bar of 3.5% and 19% for predicting no change", "least_change_taken_as_resolved": "7%"}, "dielectric constant κ": {"bar": "missed, with an error in a change of 37% (45% among films), against a bar of 15% and 90% for predicting no change", "least_change_taken_as_resolved": "57%"}, "Tauc gap": {"bar": "missed, with an error in a change of 23%, against a bar of 9% and 39% for predicting no change", "least_change_taken_as_resolved": "26%"}, "mean bond length": {"bar": "missed, with an error in a change of 2.7% among films, against a bar of 2% and 22% for predicting no change", "least_change_taken_as_resolved": "4%"}, "mean coordination number": {"bar": "missed, with an error in a change of 13% (15% among films), against a bar of 10% and 69% for predicting no change", "least_change_taken_as_resolved": "17%"}}}, "atoms_in_the_cell": {"B": 23, "La": 9, "O": 62, "Ti": 7}, "density_g_per_cm3": 4.036, "youngs_modulus_gpa": 86.281, "mean_coordination": 4.821, "mean_bond_length_angstrom": 1.975, "formation_energy_ev_per_atom": -3.016, "static_dielectric_constant": 14.514, "refractive_index": 1.892, "tauc_gap_ev": 4.548, "bulk_modulus_gpa": 75.119, "shear_modulus_gpa": 32.968, "electronic_dielectric_constant": 3.477, "hse06_gap_between_levels_at_gamma_ev": 4.484, "failures": [], "structure_from_the_learned_potential": {"cubic_cell_side_angstrom": 10.608, "positions_angstrom": {"B": [[10.101, 7.184, 1.035], [4.344, 9.485, 1.26], [3.041, 1.136, 5.582], [6.42, 6.402, 4.0], [1.635, 2.931, 4.642], [4.323, 4.022, 9.196], [10.034, 9.856, 4.024], [6.551, 2.189, 0.432], [8.485, 0.555, 2.543], [8.082, 10.232, 5.757], [8.804, 2.197, 5.954], [4.246, 8.118, 7.138], [4.279, 7.987, 3.073], [2.887, 6.498, 9.805], [3.459, 8.98, 9.492], [0.816, 2.529, 0.75], [4.944, 2.446, 5.239], [8.527, 9.067, 8.43], [8.872, 2.744, 1.364], [8.975, 5.5, 10.012], [3.958, 5.586, 3.853], [2.047, 4.122, 10.116], [0.876, 7.245, 6.337]], "La": [[1.198, 9.61, 1.587], [9.238, 1.237, 9.076], [6.202, 7.516, 9.255], [8.35, 7.216, 6.001], [0.594, 4.261, 7.293], [3.685, 2.196, 2.042], [5.843, 0.723, 7.945], [5.548, 5.144, 1.153], [0.92, 5.222, 2.969]], "O": [[9.767, 0.101, 2.965], [3.891, 5.255, 5.136], [1.307, 8.48, 6.86], [9.639, 9.648, 7.854], [9.312, 4.584, 9.017], [1.935, 5.495, 9.677], [2.452, 0.006, 5.186], [6.742, 5.229, 3.218], [10.111, 2.167, 0.764], [8.316, 7.721, 8.32], [9.169, 4.024, 1.994], [9.321, 5.648, 4.157], [8.344, 1.885, 2.406], [4.302, 9.057, 8.223], [4.725, 6.899, 7.418], [3.401, 5.037, 2.764], [0.602, 9.233, 3.97], [1.743, 2.598, 3.342], [4.137, 6.311, 10.281], [0.048, 9.427, 10.18], [6.359, 6.133, 5.355], [6.605, 7.415, 0.919], [0.914, 4.039, 4.992], [7.466, 2.436, 8.164], [9.761, 2.378, 6.894], [0.744, 7.225, 1.589], [7.62, 9.87, 9.076], [3.501, 10.445, 1.628], [3.865, 8.5, 5.899], [4.449, 8.975, 10.597], [9.092, 9.579, 4.993], [6.838, 5.319, 7.592], [5.06, 8.807, 2.301], [5.553, 3.303, 6.114], [2.542, 10.06, 9.606], [2.294, 2.301, 5.702], [4.413, 1.227, 5.805], [4.788, 2.631, 3.947], [3.457, 3.698, 10.278], [1.701, 1.48, 0.569], [3.942, 4.435, 7.968], [9.166, 8.029, 1.596], [5.869, 2.852, 1.422], [8.452, 3.147, 5.044], [7.525, 10.261, 2.275], [9.881, 6.284, 0.026], [5.641, 3.981, 9.573], [1.321, 3.835, 0.816], [7.911, 2.687, 0.212], [7.622, 5.484, 10.27], [3.77, 1.578, 8.438], [2.978, 8.244, 3.294], [0.923, 0.664, 8.229], [2.533, 7.809, 9.432], [6.064, 1.221, 10.274], [1.431, 3.163, 9.167], [10.531, 6.497, 6.921], [7.171, 9.441, 6.327], [1.466, 6.96, 5.135], [7.186, 7.571, 3.718], [4.841, 6.758, 3.499], [8.066, 0.985, 5.908]], "Ti": [[8.341, 4.306, 3.634], [7.432, 8.389, 2.094], [5.13, 5.067, 6.554], [0.855, 9.443, 8.609], [2.272, 8.775, 5.045], [7.377, 4.116, 8.795], [2.291, 1.393, 9.242]]}}, "structure_relaxed_by_dft": {"cubic_cell_side_angstrom": 10.515, "positions_angstrom": {"B": [[9.924, 7.445, 1.13], [4.246, 9.358, 1.26], [3.099, 0.965, 5.516], [6.312, 6.312, 3.911], [1.63, 2.43, 4.153], [4.172, 4.063, 8.948], [9.838, 9.732, 4.261], [6.513, 2.149, 0.483], [8.294, 0.701, 2.876], [7.91, 10.129, 5.837], [8.721, 2.249, 5.881], [4.368, 7.905, 7.122], [4.182, 7.908, 3.131], [2.785, 6.54, 9.667], [3.517, 8.958, 9.337], [0.871, 2.486, 0.78], [4.955, 2.378, 5.087], [8.558, 9.156, 8.376], [8.839, 2.646, 1.412], [8.802, 5.423, 10.246], [3.826, 5.468, 3.865], [1.916, 4.153, 9.929], [0.769, 6.918, 6.316]], "La": [[1.007, 9.979, 1.805], [9.46, 1.47, 8.935], [6.336, 7.669, 9.273], [8.288, 6.897, 6.01], [1.222, 4.025, 6.659], [3.898, 2.05, 1.815], [5.862, 0.799, 7.84], [5.358, 5.239, 1.093], [0.729, 5.373, 2.692]], "O": [[9.536, 0.221, 3.349], [3.817, 5.107, 5.152], [1.088, 8.176, 6.836], [9.634, 9.804, 7.814], [9.198, 4.424, 9.379], [1.811, 5.561, 9.623], [2.468, 10.304, 5.544], [6.673, 5.202, 3.089], [10.123, 1.985, 0.994], [8.418, 7.793, 8.226], [9.052, 4.017, 1.796], [9.213, 5.512, 4.006], [8.293, 2.054, 2.652], [4.431, 8.927, 8.128], [5.041, 6.778, 7.432], [3.224, 4.988, 2.771], [0.513, 9.14, 4.131], [1.813, 1.664, 3.06], [4.051, 6.339, 10.096], [0.206, 9.573, 10.085], [6.256, 5.957, 5.252], [6.572, 7.463, 1.028], [0.891, 3.57, 4.251], [7.494, 2.425, 8.172], [9.797, 2.477, 6.679], [0.688, 7.535, 1.595], [7.621, 9.898, 9.069], [3.369, 10.292, 1.608], [3.73, 8.057, 5.955], [4.441, 8.907, 10.502], [8.886, 9.339, 5.165], [7.082, 5.189, 7.36], [4.959, 8.736, 2.347], [5.5, 3.167, 6.086], [2.719, 10.119, 9.321], [2.33, 2.133, 5.366], [4.472, 1.093, 5.549], [4.82, 2.669, 3.81], [3.359, 3.707, 10.062], [1.783, 1.533, 0.39], [3.682, 4.493, 7.745], [9.03, 8.385, 1.616], [5.989, 3.07, 1.362], [8.192, 3.204, 5.064], [7.284, 10.389, 2.565], [9.614, 6.308, 0.402], [5.513, 4.054, 9.223], [1.245, 3.82, 0.756], [7.92, 2.288, 0.295], [7.405, 5.514, 10.23], [3.78, 1.796, 8.056], [2.9, 8.177, 3.397], [1.073, 0.737, 7.978], [2.491, 7.863, 9.25], [5.707, 1.262, 10.387], [1.327, 3.222, 8.927], [10.427, 6.025, 6.857], [6.913, 9.468, 6.421], [1.381, 6.657, 5.106], [7.09, 7.511, 3.749], [4.748, 6.652, 3.491], [8.024, 0.994, 5.876]], "Ti": [[8.194, 4.147, 3.492], [7.279, 8.497, 2.232], [5.189, 4.966, 6.495], [0.955, 9.416, 8.521], [2.166, 8.545, 5.136], [7.372, 4.129, 8.745], [2.388, 1.483, 9.001]]}}, "run_times": ["melt and quench on the learned potential PET-MAD-S 1.6 (with VASP's single points, to correct its pressure), 6 runs (101 atoms): 6,367 to 11,726 s each on 4 vCPUs (AMD EPYC).", "r²SCAN+rVV10 relaxation in VASP, 6 runs (101 atoms): 292 to 1,205 s each on 16 vCPUs (AMD EPYC, Intel Xeon).", "r²SCAN response to a field in VASP, 4 runs (101 atoms): 1,149 to 3,119 s each on 16 vCPUs (AMD EPYC, Intel Xeon).", "r²SCAN+rVV10 force constants in VASP, 4 runs (101 atoms): 716 to 1,346 s each on 16 vCPUs (AMD EPYC, Intel Xeon).", "r²SCAN+rVV10 elastic constants in VASP, 6 runs (101 atoms): 1,194 to 2,517 s each on 16 vCPUs (AMD EPYC, Intel Xeon).", "HSE06 levels in VASP, 4 runs (101 atoms): 161 to 264 s each on 16 vCPUs (AMD EPYC, Intel Xeon).", "r²SCAN optical spectrum in VASP, 4 runs (101 atoms): 643 to 777 s each on 16 vCPUs (AMD EPYC, Intel Xeon)."]}